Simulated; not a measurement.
{"series": "H₂ molecules in amorphous In–Ga–Zn oxide (In:Ga:Zn = 1:3:2)", "what_changes": "the site", "about": "These values are gathered from the members' own records, and the series may have further members that aren't given here. A pair of members is compared in the methods that have both. The methods disagree on it if two put it in opposite orders, each by more than any stated margin, and it's otherwise too close to tell if one is within that margin. Signs are counted likewise. A percentage is null where the mean size is within the margin. Agreement between methods doesn't show that they're right.", "quantities": [{"quantity": "the formation energy at charge 0, where H₂ stays whole, in eV", "methods_and_checks": ["Plane-wave PAW DFT, in periodic amorphous cells of about 72 metal atoms that a learned potential quenched and r²SCAN relaxed. r²SCAN found the structures, and the hybrids are single points there. DD-PBE0 has 1/ε∞ of exact exchange, and HISS is a double range-separated hybrid. \"HSE06, relaxed\" is no single point, but has each structure converged again in HSE06. At each charge DFT relaxed starting structures about the site, and for a full shell that stayed there a learned potential proposed more. The lowest form at the site was taken, which needn't be the lowest in the cell. Where hops were searched, it then settled, step by step, into any lower minimum that it reaches with its electrons kept, either over less than 0.2 eV or, if that minimum is no hop away, by a way no higher than its lowest hop. Values are for the settled form unless they say otherwise. Only intact H₂ was searched, and a split pair may lie lower. Its turning is treated as a harmonic vibration, which is crude in a wide void. A formation energy has the Fermi level at the conduction edge, counts O from ½O₂ and H from ½H₂ at rest, and has Kumagai and Oba's correction for a charge's images. A level (q/q′) is the Fermi level at which those charges tie. Levels are counted from the same method's conduction edge in the perfect cell, with its atoms at rest, so a negative one is in the gap and a positive one in the band. A site that has no such form, as one that traps nothing, has no value. From each method's conduction edge, 29 levels lay on average 0.57 eV higher in r²SCAN than in the RPA with G₀W₀'s edge, and 0.40 higher in HSE06 (19 and 14% of G₀W₀'s gap). DD-PBE0's and HISS's differed from the RPA's by 2 and 5% of it (root mean squares), though their gaps are 17% wider. In a larger sample r²SCAN's offset from the RPA was about 60% greater in Ga₂O₃ than in In-rich films, and HSE06's 35% (from seven and eight levels), so both probably understate a fall in levels with Ga. Shallow forms may ionise in a larger cell, and are commonest in films with little Ga. We found no measured energy of H₂ in such a film, so that is unchecked. In crystalline ZnO, r²SCAN's harmonic H–H stretch was 1.4% under the one that measured lines imply."], "members": [{"member": "cell 1, site 150", "r²SCAN": 0.06, "HSE06": 0.17, "DD-PBE0": 0.15, "HISS": 0.09, "HSE06, relaxed": 0.17}, {"member": "cell 2, site 167", "r²SCAN": 0.09, "HSE06": 0.2, "DD-PBE0": 0.19, "HISS": 0.16, "HSE06, relaxed": 0.2}, {"member": "cell 3, site 118", "r²SCAN": 0.08, "HSE06": 0.22, "DD-PBE0": 0.21, "HISS": 0.18, "HSE06, relaxed": 0.22}, {"member": "cell 4, site 124", "r²SCAN": 0.01, "HSE06": 0.12, "DD-PBE0": 0.11, "HISS": 0.07, "HSE06, relaxed": 0.12}, {"member": "cell 5, site 132", "r²SCAN": 0.01, "HSE06": 0.15, "DD-PBE0": 0.15, "HISS": 0.15, "HSE06, relaxed": 0.15}, {"member": "cell 6, site 90", "r²SCAN": 0.26, "HSE06": 0.38, "DD-PBE0": 0.36, "HISS": 0.33, "HSE06, relaxed": 0.38}, {"member": "cell 7, site 107", "r²SCAN": 0.15, "HSE06": 0.24, "DD-PBE0": 0.23, "HISS": 0.19, "HSE06, relaxed": 0.24}, {"member": "cell 8, site 149", "r²SCAN": 0.25, "HSE06": 0.36, "DD-PBE0": 0.34, "HISS": 0.31, "HSE06, relaxed": 0.36}], "agreement": {"margin": 0.05, "all methods": {"on_each_member's_sign": {"agree": 6, "disagree": 0, "too_close_to_tell": 2}, "on_each_pair's_order": {"agree": 16, "disagree": 0, "too_close_to_tell": 12}}, "HSE06 against r²SCAN": {"on_each_member's_sign": {"agree": 6, "disagree": 0, "too_close_to_tell": 2}, "on_each_pair's_order": {"agree": 18, "disagree": 0, "too_close_to_tell": 10}, "mean_difference": 0.116, "mean_absolute_difference_as_percent_of_the_mean_size": 102.2, "mean_absolute_difference_in_changes_between_members_as_percent_of_their_mean_size": 16.4}, "DD-PBE0 against r²SCAN": {"on_each_member's_sign": {"agree": 6, "disagree": 0, "too_close_to_tell": 2}, "on_each_pair's_order": {"agree": 18, "disagree": 0, "too_close_to_tell": 10}, "mean_difference": 0.104, "mean_absolute_difference_as_percent_of_the_mean_size": 91.2, "mean_absolute_difference_in_changes_between_members_as_percent_of_their_mean_size": 20.1}, "HISS against r²SCAN": {"on_each_member's_sign": {"agree": 6, "disagree": 0, "too_close_to_tell": 2}, "on_each_pair's_order": {"agree": 16, "disagree": 0, "too_close_to_tell": 12}, "mean_difference": 0.0712, "mean_absolute_difference_as_percent_of_the_mean_size": 62.6, "mean_absolute_difference_in_changes_between_members_as_percent_of_their_mean_size": 34.4}, "HSE06, relaxed against r²SCAN": {"on_each_member's_sign": {"agree": 6, "disagree": 0, "too_close_to_tell": 2}, "on_each_pair's_order": {"agree": 18, "disagree": 0, "too_close_to_tell": 10}, "mean_difference": 0.116, "mean_absolute_difference_as_percent_of_the_mean_size": 102.2, "mean_absolute_difference_in_changes_between_members_as_percent_of_their_mean_size": 16.4}}}, {"quantity": "the barrier of the lowest hop found at charge 0 (from H₂ to one H on metal and a hydroxyl), in eV", "methods_and_checks": ["Plane-wave PAW DFT, in periodic amorphous cells of about 72 metal atoms that a learned potential quenched and r²SCAN relaxed. r²SCAN found the structures, and the hybrids are single points there. DD-PBE0 has 1/ε∞ of exact exchange, and HISS is a double range-separated hybrid. \"HSE06, relaxed\" is no single point, but has each structure converged again in HSE06. At each charge DFT relaxed starting structures about the site, and for a full shell that stayed there a learned potential proposed more. The lowest form at the site was taken, which needn't be the lowest in the cell. Where hops were searched, it then settled, step by step, into any lower minimum that it reaches with its electrons kept, either over less than 0.2 eV or, if that minimum is no hop away, by a way no higher than its lowest hop. Values are for the settled form unless they say otherwise. Only intact H₂ was searched, and a split pair may lie lower. Its turning is treated as a harmonic vibration, which is crude in a wide void. A hop moves an O or H by over 1.5 Å to another site, or changes what an H is bonded to. It keeps any trapped electrons at every minimum and saddle on its way, and in r²SCAN has a barrier back of at least 0.15 eV. Its barrier is r²SCAN's highest saddle over the start, with no zero-point energy or correction for images. Where it has several, those within 0.1 eV of that one were tested too, and some lower ones, as where its prefactor is large. Its rate adds the waiting time over any of them that lengthens the wait by a quarter or more in some method. An untested one may still be the slowest. A rate is along that one way, and counts no time in any minimum but the start. A hop's end may fall further. A single hop may be undone, so these aren't the activation energies of diffusion. A hop is a site's lowest of its sort in r²SCAN, even where the defect would sooner ionise. A site has no value where none of that sort was converged, and may have none where its search suggests a lower one, so those that have one needn't be typical. Nor has it one in a method in which the hop is shallow, with a filled level at its start or a counted saddle over the conduction edge or within 0.3 eV of it. Against the RPA at the same structures, 36 barriers of defects with H were on average 12% lower in r²SCAN, and 7 to 8% in HSE06 and DD-PBE0, while HISS's scattered by 12%. For 24 of bare vacancies, the root mean square difference was 5% in HSE06 and DD-PBE0, 10% in r²SCAN and 14% in HISS. Converged again in cells eight times as large, in r²SCAN at the lower cutoff, 61 barriers moved by 0.10 eV (root mean square; 12% of their mean), and most where the defect rearranges the film widely. Nine more had saddles whose filled level lay over r²SCAN's conduction edge or within 0.3 eV of it, and at least four of those ionised. Even with their electrons kept at the defect, the nine fell by 25% on average (17% in HSE06 at those structures), and two by over 75%. We found no measured barrier or rate that is known to be this defect's, so these values are unchecked. Models of films' anneals and transistors' drift that were built on like calculations have missed their tests against measurements."], "members": [{"member": "cell 1, site 150", "r²SCAN": 0.51, "HSE06": 0.51, "DD-PBE0": 0.53, "HISS": 0.57, "HSE06, relaxed": 0.52}, {"member": "cell 2, site 167", "r²SCAN": 0.82, "HSE06": 0.9, "DD-PBE0": 0.96, "HISS": 1.15, "HSE06, relaxed": 0.9}, {"member": "cell 3, site 118", "r²SCAN": 0.78, "HSE06": 0.83, "DD-PBE0": 0.87, "HISS": 0.98, "HSE06, relaxed": 0.84}, {"member": "cell 4, site 124", "r²SCAN": 0.92, "HSE06": 1.0, "DD-PBE0": 1.03, "HISS": 1.13, "HSE06, relaxed": 1.0}, {"member": "cell 5, site 132", "r²SCAN": 0.91, "HSE06": 0.94, "DD-PBE0": 0.98, "HISS": 1.12, "HSE06, relaxed": 0.94}, {"member": "cell 6, site 90", "r²SCAN": 0.73, "HSE06": 0.7, "DD-PBE0": 0.72, "HISS": 0.81, "HSE06, relaxed": 0.72}, {"member": "cell 7, site 107", "r²SCAN": 0.61, "HSE06": 0.68, "DD-PBE0": 0.71, "HISS": 0.79, "HSE06, relaxed": 0.68}, {"member": "cell 8, site 149", "r²SCAN": 0.85, "HSE06": 0.9, "DD-PBE0": 0.93, "HISS": 1.07, "HSE06, relaxed": 0.9}], "agreement": {"margin": 0.05, "all methods": {"on_each_member's_sign": {"agree": 8, "disagree": 0}, "on_each_pair's_order": {"agree": 20, "disagree": 0, "too_close_to_tell": 8}}, "HSE06 against r²SCAN": {"on_each_member's_sign": {"agree": 8, "disagree": 0}, "on_each_pair's_order": {"agree": 21, "disagree": 0, "too_close_to_tell": 7}, "mean_difference": 0.0412, "mean_absolute_difference_as_percent_of_the_mean_size": 6.4, "mean_absolute_difference_in_changes_between_members_as_percent_of_their_mean_size": 27.0}, "DD-PBE0 against r²SCAN": {"on_each_member's_sign": {"agree": 8, "disagree": 0}, "on_each_pair's_order": {"agree": 21, "disagree": 0, "too_close_to_tell": 7}, "mean_difference": 0.075, "mean_absolute_difference_as_percent_of_the_mean_size": 10.1, "mean_absolute_difference_in_changes_between_members_as_percent_of_their_mean_size": 33.5}, "HISS against r²SCAN": {"on_each_member's_sign": {"agree": 8, "disagree": 0}, "on_each_pair's_order": {"agree": 20, "disagree": 0, "too_close_to_tell": 8}, "mean_difference": 0.186, "mean_absolute_difference_as_percent_of_the_mean_size": 24.3, "mean_absolute_difference_in_changes_between_members_as_percent_of_their_mean_size": 56.4}, "HSE06, relaxed against r²SCAN": {"on_each_member's_sign": {"agree": 8, "disagree": 0}, "on_each_pair's_order": {"agree": 21, "disagree": 0, "too_close_to_tell": 7}, "mean_difference": 0.0462, "mean_absolute_difference_as_percent_of_the_mean_size": 6.4, "mean_absolute_difference_in_changes_between_members_as_percent_of_their_mean_size": 23.3}}}, {"quantity": "the barrier of the lowest hop found at charge 0 (H₂ moves to another place), in eV", "methods_and_checks": ["Plane-wave PAW DFT, in periodic amorphous cells of about 72 metal atoms that a learned potential quenched and r²SCAN relaxed. r²SCAN found the structures, and the hybrids are single points there. DD-PBE0 has 1/ε∞ of exact exchange, and HISS is a double range-separated hybrid. \"HSE06, relaxed\" is no single point, but has each structure converged again in HSE06. At each charge DFT relaxed starting structures about the site, and for a full shell that stayed there a learned potential proposed more. The lowest form at the site was taken, which needn't be the lowest in the cell. Where hops were searched, it then settled, step by step, into any lower minimum that it reaches with its electrons kept, either over less than 0.2 eV or, if that minimum is no hop away, by a way no higher than its lowest hop. Values are for the settled form unless they say otherwise. Only intact H₂ was searched, and a split pair may lie lower. Its turning is treated as a harmonic vibration, which is crude in a wide void. A hop moves an O or H by over 1.5 Å to another site, or changes what an H is bonded to. It keeps any trapped electrons at every minimum and saddle on its way, and in r²SCAN has a barrier back of at least 0.15 eV. Its barrier is r²SCAN's highest saddle over the start, with no zero-point energy or correction for images. Where it has several, those within 0.1 eV of that one were tested too, and some lower ones, as where its prefactor is large. Its rate adds the waiting time over any of them that lengthens the wait by a quarter or more in some method. An untested one may still be the slowest. A rate is along that one way, and counts no time in any minimum but the start. A hop's end may fall further. A single hop may be undone, so these aren't the activation energies of diffusion. A hop is a site's lowest of its sort in r²SCAN, even where the defect would sooner ionise. A site has no value where none of that sort was converged, and may have none where its search suggests a lower one, so those that have one needn't be typical. Nor has it one in a method in which the hop is shallow, with a filled level at its start or a counted saddle over the conduction edge or within 0.3 eV of it. Against the RPA at the same structures, 36 barriers of defects with H were on average 12% lower in r²SCAN, and 7 to 8% in HSE06 and DD-PBE0, while HISS's scattered by 12%. For 24 of bare vacancies, the root mean square difference was 5% in HSE06 and DD-PBE0, 10% in r²SCAN and 14% in HISS. Converged again in cells eight times as large, in r²SCAN at the lower cutoff, 61 barriers moved by 0.10 eV (root mean square; 12% of their mean), and most where the defect rearranges the film widely. Nine more had saddles whose filled level lay over r²SCAN's conduction edge or within 0.3 eV of it, and at least four of those ionised. Even with their electrons kept at the defect, the nine fell by 25% on average (17% in HSE06 at those structures), and two by over 75%. We found no measured barrier or rate that is known to be this defect's, so these values are unchecked. Models of films' anneals and transistors' drift that were built on like calculations have missed their tests against measurements."], "members": [{"member": "cell 1, site 150", "r²SCAN": 1.37, "HSE06": 1.36, "DD-PBE0": 1.37, "HISS": 1.37, "HSE06, relaxed": 1.36}, {"member": "cell 2, site 167", "r²SCAN": 1.27, "HSE06": 1.28, "DD-PBE0": 1.29, "HISS": 1.33, "HSE06, relaxed": 1.28}, {"member": "cell 3, site 118", "r²SCAN": 0.84, "HSE06": 0.79, "DD-PBE0": 0.77, "HISS": 0.77, "HSE06, relaxed": 0.79}, {"member": "cell 4, site 124", "r²SCAN": 1.03, "HSE06": 0.98, "DD-PBE0": 0.94, "HISS": 0.84, "HSE06, relaxed": 0.98}, {"member": "cell 5, site 132", "r²SCAN": 0.49, "HSE06": 0.51, "DD-PBE0": 0.51, "HISS": 0.54, "HSE06, relaxed": 0.52}, {"member": "cell 6, site 90", "r²SCAN": 0.89, "HSE06": 0.89, "DD-PBE0": 0.88, "HISS": 0.88, "HSE06, relaxed": 0.91}, {"member": "cell 7, site 107", "r²SCAN": 1.0, "HSE06": 1.03, "DD-PBE0": 1.03, "HISS": 1.04, "HSE06, relaxed": 1.03}, {"member": "cell 8, site 149", "r²SCAN": 0.7, "HSE06": 0.7, "DD-PBE0": 0.69, "HISS": 0.67, "HSE06, relaxed": 0.7}], "agreement": {"margin": 0.05, "all methods": {"on_each_member's_sign": {"agree": 8, "disagree": 0}, "on_each_pair's_order": {"agree": 24, "disagree": 0, "too_close_to_tell": 4}}, "HSE06 against r²SCAN": {"on_each_member's_sign": {"agree": 8, "disagree": 0}, "on_each_pair's_order": {"agree": 26, "disagree": 0, "too_close_to_tell": 2}, "mean_difference": -0.00625, "mean_absolute_difference_as_percent_of_the_mean_size": 2.2, "mean_absolute_difference_in_changes_between_members_as_percent_of_their_mean_size": 10.0}, "DD-PBE0 against r²SCAN": {"on_each_member's_sign": {"agree": 8, "disagree": 0}, "on_each_pair's_order": {"agree": 26, "disagree": 0, "too_close_to_tell": 2}, "mean_difference": -0.0137, "mean_absolute_difference_as_percent_of_the_mean_size": 3.3, "mean_absolute_difference_in_changes_between_members_as_percent_of_their_mean_size": 14.3}, "HISS against r²SCAN": {"on_each_member's_sign": {"agree": 8, "disagree": 0}, "on_each_pair's_order": {"agree": 24, "disagree": 0, "too_close_to_tell": 4}, "mean_difference": -0.0187, "mean_absolute_difference_as_percent_of_the_mean_size": 5.9, "mean_absolute_difference_in_changes_between_members_as_percent_of_their_mean_size": 26.5}, "HSE06, relaxed against r²SCAN": {"on_each_member's_sign": {"agree": 8, "disagree": 0}, "on_each_pair's_order": {"agree": 26, "disagree": 0, "too_close_to_tell": 2}, "mean_difference": -0.0025, "mean_absolute_difference_as_percent_of_the_mean_size": 2.6, "mean_absolute_difference_in_changes_between_members_as_percent_of_their_mean_size": 10.9}}}]}